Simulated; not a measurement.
{"material": "TiPdGe on H-terminated diamond(111)", "family": "contacts to diamond", "design": {"semiconductor": "diamond", "face": "(111)", "contact": "TiPdGe", "termination": "H"}, "name": "TiPdGe on H-terminated diamond(111)", "semiconductor": "diamond", "semiconductor_face": "(111)", "contact": "TiPdGe", "contact_structure": "relaxed from COD 8102974", "contact_space_group": "P-62m", "spin": "none, so any magnetic order is left out", "terminating_element": "H", "segregated_element": null, "method": "Periodic cells of alternating semiconductor and contact, each with two interfaces and its own orientation of the contact, which takes the strain. The learned potential PET-MAD chose each cell's endings and arrangement. Our DFT code then relaxed all but the semiconductor's middle in r²SCAN (PAW, 480 eV). A barrier joins r²SCAN's Fermi level to the bulk's HSE06 band edges through the electrostatic potential in that middle, with spin–orbit coupling in the valence edge. It and the interface energy are means of the cell's two interfaces. The interface energy is against the bulk semiconductor and the strained contact, whose strain energy is the learned potential's, at the chemical potentials given, which are in the middle of any range that is left free, and against the pure element for any added atoms. That with no reservoir has each cell at the potentials that favour it least, of those that the two crystals allow. A relaxation has settled once its forces are under 0.12 eV/Å and the next step promises under 0.03 eV, or once they are under 0.35 eV/Å and two steps have gained under 0.03 eV.", "check_against_measurements": {"summary": "This method failed its comparison with measurements on such contacts. Against published hole barriers of 38 contacts on bare or terminated diamond, it was 0.62 eV off (root mean square), and 0.31 eV too high on average. The difference between two contacts or terminations was 0.66 eV off, which ties with the 0.67 eV of predicting none. Compounds and interface energies are unchecked. That comparison came before terminated faces were made to keep their order, and a rerun of most of those cases was no better. The calculated gap is 5.30 eV, against a measured 5.47 (as quoted by Baumann and Nemanich, Journal of Applied Physics 83, 2072, 1998). So these values are this method's, and aren't known to be a real contact's.", "properties": {}}, "notes": ["every interface is clean and at 0 K; the search lets the outer 3 to 4 Å of each crystal mix, which for a reactive metal can take up most or all of the contact, as that may be only 11 Å thick", "the search is short and can miss the lowest arrangement, and the barriers have no image lowering or band bending", "the k-mesh is shifted to leave out the zone's centre, so states at a band's very edge aren't sampled; a negative barrier means that the Fermi level lies in the band, and its size is rough", "VASP supplied the band edges' small steps from the k-mesh to the true extrema, and the spin–orbit shift", "each face has one terminating atom for each of its outer atoms, and the search favoured arrangements that keep that layer on it under the contact"], "caution": "Some of these results are doubtful; see the notes after them.", "electron_barrier_eV": 4.77, "hole_barrier_eV": 0.53, "hse06_band_gap_eV": 5.3, "interface_energy_J_per_m2": 0.63, "interface_energy_with_no_reservoir_J_per_m2": 0.93, "values_are": "means over the cells", "cells_without_a_result": 0, "barrier_standard_error_eV": 0.1, "barrier_standard_error_is": "from the 0.14 eV by which such a contact's cells usually scatter", "chemical_potentials_against_the_elements_eV": {"C": 0.0, "Ti": -0.71, "Pd": -0.71, "Ge": -0.71}, "cells": [{"contact_face": "(0001)", "contact_strains_percent": [1.0, 1.0], "area_angstrom2": 38.4, "formula": "C140H14Ge11Pd12Ti9", "electron_barrier_eV": 4.78, "hole_barrier_eV": 0.52, "interface_energy_J_per_m2": 0.59, "k_mesh": [6, 6, 1], "largest_force_eV_per_angstrom": 0.228, "relaxation_settled": true, "thickest_mixed_layer_angstrom": 0.0, "contact_atoms": 32, "contact_atoms_over_3.6_angstrom_from_the_semiconductors": 32, "structure_from_the_learned_potential": {"lattice_angstrom": [[-1.259, 6.541, 0.0], [-5.035, -4.361, 0.0], [-0.017, -1.487, 37.095]], "species": ["Ge", "Ti", "Ti", "Ti", "Pd", "Pd", "Pd", "Ge", "Ge", "H", "H", "H", "H", "H", "H", "H", "C", "C", "C", "C", "C", "C", "C", "C", "C", "C", "C", "C", "C", "C", "C", "C", "C", "C", "C", "C", "C", "C", "C", "C", "C", "C", "C", "C", "C", "C", "C", "C", "C", "C", "C", "C", "C", "C", "C", "C", "C", "C", "C", "C", "C", "C", "C", "C", "C", "C", "C", "C", "C", "C", "C", "C", "C", "C", "C", "C", "C", "C", "C", "C", "C", "C", "C", "C", "C", "C", "C", "C", "C", "C", "C", "C", "C", "C", "C", "C", "C", "C", "C", "C", "C", "C", "C", "C", "C", "C", "C", "C", "C", "C", "C", "C", "C", "C", "C", "C", "C", "C", "C", "C", "C", "C", "C", "C", "C", "C", "C", "C", "C", "C", "C", "C", "C", "C", "C", "C", "C", "C", "C", "C", "C", "C", "C", "C", "C", "C", "C", "C", "C", "C", "C", "C", "C", "C", "C", "C", "H", "H", "H", "H", "H", "H", "H", "Ge", "Ge", "Pd", "Pd", "Pd", "Ti", "Ti", "Ti", "Ge", "Ge", "Ge", "Pd", "Pd", "Pd", "Ti", "Ti", "Ti", "Ge", "Ge", "Ge", "Pd", "Pd", "Pd"], "cartesian_positions_angstrom": [[-1.241, 3.655, -15.864], [-3.65, -1.586, -15.842], [-0.528, -0.172, -15.84], [-3.318, 1.829, -15.842], [-4.95, 0.447, -14.177], [-2.899, 4.231, -14.168], [-0.913, 1.934, -14.17], [-5.017, 2.933, -14.113], [-2.501, 0.024, -14.038], [-2.518, 4.346, -11.622], [-5.035, 0.011, -11.619], [-1.241, 2.172, -11.623], [-2.52, -0.005, -11.611], [-5.037, -4.357, -11.607], [-3.772, -2.17, -11.613], [-3.773, 2.18, -11.614], [-2.516, 4.363, -10.513], [-5.034, 0.004, -10.509], [-5.036, -4.359, -10.507], [-3.779, -2.176, -10.512], [-1.257, 2.18, -10.513], [-3.774, 2.182, -10.513], [-2.515, -0.001, -10.503], [-2.515, 2.911, -10.027], [-1.258, 5.09, -10.025], [-5.038, -1.451, -10.025], [-3.774, 0.728, -10.024], [-5.034, 2.91, -10.026], [-1.258, 0.729, -10.023], [-2.516, -1.455, -10.024], [-1.259, 5.091, -8.48], [-2.514, 2.91, -8.479], [-1.259, 0.729, -8.479], [-5.036, 2.91, -8.481], [-5.036, -1.45, -8.478], [-3.777, 0.73, -8.478], [-2.518, -1.45, -8.479], [-5.037, -2.905, -7.968], [-1.256, 3.639, -7.964], [-5.036, 1.456, -7.964], [-3.776, 3.637, -7.968], [-1.259, -0.724, -7.969], [-2.516, 1.455, -7.966], [-3.777, -0.723, -7.964], [-5.032, -2.9, -6.424], [-5.034, 1.452, -6.421], [-1.255, 3.636, -6.422], [-1.258, -0.726, -6.424], [-3.778, 3.634, -6.423], [-2.516, 1.453, -6.422], [-3.773, -0.723, -6.421], [-1.258, 2.183, -5.91], [-2.515, 0.001, -5.906], [-3.774, -2.175, -5.906], [-3.775, 2.18, -5.913], [-2.517, 4.36, -5.91], [-6.292, 2.185, -5.913], [-5.032, -0.0, -5.907], [-1.256, 2.18, -4.371], [-2.517, 0.0, -4.37], [-3.774, 2.181, -4.375], [-6.295, 2.179, -4.371], [-3.774, -2.178, -4.368], [-2.517, 4.363, -4.37], [-5.036, -0.004, -4.367], [-5.034, -1.456, -3.854], [-1.257, 5.086, -3.854], [-3.777, 0.728, -3.858], [-5.033, 2.907, -3.857], [-1.26, 0.727, -3.856], [-2.516, 2.907, -3.858], [-2.516, -1.452, -3.854], [-5.036, -1.454, -2.313], [-1.259, 5.088, -2.313], [-3.777, 0.727, -2.313], [-5.036, 2.907, -2.313], [-1.259, 0.727, -2.313], [-2.518, 2.907, -2.313], [-2.518, -1.454, -2.313], [-3.777, -0.727, -1.799], [-5.036, 1.454, -1.799], [-2.518, 1.454, -1.799], [-3.777, 3.634, -1.799], [-5.036, -2.907, -1.799], [-1.259, 3.634, -1.799], [-1.259, -0.727, -1.799], [-3.777, -0.727, -0.257], [-5.036, 1.454, -0.257], [-2.518, 1.454, -0.257], [-3.777, 3.634, -0.257], [-5.036, -2.907, -0.257], [-1.259, 3.634, -0.257], [-1.259, -0.727, -0.257], [-2.518, 0.0, 0.257], [-3.777, 2.18, 0.257], [-1.259, 2.18, 0.257], [-2.518, 4.361, 0.257], [-3.777, -2.18, 0.257], [-5.036, 0.0, 0.257], [-1.259, 6.541, 0.257], [-2.518, 0.0, 1.799], [-3.777, 2.18, 1.799], [-1.259, 2.18, 1.799], [-2.518, 4.361, 1.799], [-3.777, -2.18, 1.799], [-5.036, 0.0, 1.799], [-1.259, 6.541, 1.799], [-1.259, 0.727, 2.313], [-2.518, 2.907, 2.313], [-5.036, -1.454, 2.313], [-1.259, 5.088, 2.313], [-2.518, -1.454, 2.313], [-3.777, 0.727, 2.313], [-5.036, 2.907, 2.313], [-1.258, 0.728, 3.855], [-2.515, 2.908, 3.856], [-5.034, -1.45, 3.856], [-1.258, 5.09, 3.855], [-2.516, -1.451, 3.855], [-3.777, 0.729, 3.856], [-5.035, 2.911, 3.857], [-1.258, 3.637, 4.368], [-5.037, -2.904, 4.368], [-3.774, 3.637, 4.368], [-2.516, 1.454, 4.365], [-3.775, -0.724, 4.366], [-5.036, 1.456, 4.366], [-1.257, -0.726, 4.367], [-1.258, 3.634, 5.909], [-5.036, -2.905, 5.909], [-3.775, 3.635, 5.908], [-3.776, -0.724, 5.906], [-2.516, 1.454, 5.904], [-5.034, 1.456, 5.906], [-1.259, -0.726, 5.907], [0.0, 0.001, 6.42], [-3.773, 2.18, 6.419], [-5.036, 0.002, 6.419], [-2.517, 0.002, 6.418], [-2.516, 4.361, 6.417], [-3.775, -2.178, 6.42], [-1.26, 2.182, 6.422], [-1.257, 6.545, 7.966], [-3.774, 2.184, 7.966], [-5.034, 0.004, 7.967], [-2.517, 4.365, 7.966], [-2.515, 0.003, 7.967], [-3.775, -2.179, 7.968], [-1.255, 2.186, 7.974], [-1.256, 0.73, 8.452], [-2.517, 2.911, 8.452], [-2.518, -1.45, 8.442], [-5.033, 2.909, 8.448], [-3.774, 0.73, 8.447], [-1.257, 5.09, 8.447], [-5.031, -1.448, 8.454], [-3.772, 0.731, 9.548], [-5.035, 2.913, 9.549], [-1.258, 5.086, 9.547], [-2.514, -1.452, 9.55], [-1.256, 0.728, 9.56], [-2.518, 2.91, 9.56], [-5.028, -1.439, 9.563], [-2.518, -1.464, 12.003], [-5.033, 1.444, 12.074], [-0.927, 0.447, 12.141], [-2.914, 2.745, 12.148], [-4.967, -1.044, 12.15], [-3.34, 0.338, 13.81], [-1.804, 4.889, 13.808], [-3.667, -3.076, 13.811], [-1.257, 2.164, 13.841], [-2.521, -1.463, 15.705], [-5.034, 1.447, 15.68], [-2.911, 2.745, 15.694], [-0.928, 0.447, 15.695], [-4.976, -1.039, 15.694], [-3.337, 0.39, 17.532], [-1.764, 4.861, 17.533], [-3.712, -3.097, 17.534], [-1.255, 2.168, 17.534], [-2.522, -1.462, 19.358], [-5.035, 1.448, 19.385], [-2.912, 2.745, 19.37], [-0.929, 0.448, 19.373], [-4.976, -1.039, 19.372]]}, "structure_relaxed_in_r2scan": {"lattice_angstrom": [[-1.259, 6.541, 0.0], [-5.035, -4.361, 0.0], [-0.017, -1.494, 37.308]], "species": ["Ge", "Ti", "Ti", "Ti", "Pd", "Pd", "Pd", "Ge", "Ge", "H", "H", "H", "H", "H", "H", "H", "C", "C", "C", "C", "C", "C", "C", "C", "C", "C", "C", "C", "C", "C", "C", "C", "C", "C", "C", "C", "C", "C", "C", "C", "C", "C", "C", "C", "C", "C", "C", "C", "C", "C", "C", "C", "C", "C", "C", "C", "C", "C", "C", "C", "C", "C", "C", "C", "C", "C", "C", "C", "C", "C", "C", "C", "C", "C", "C", "C", "C", "C", "C", "C", "C", "C", "C", "C", "C", "C", "C", "C", "C", "C", "C", "C", "C", "C", "C", "C", "C", "C", "C", "C", "C", "C", "C", "C", "C", "C", "C", "C", "C", "C", "C", "C", "C", "C", "C", "C", "C", "C", "C", "C", "C", "C", "C", "C", "C", "C", "C", "C", "C", "C", "C", "C", "C", "C", "C", "C", "C", "C", "C", "C", "C", "C", "C", "C", "C", "C", "C", "C", "C", "C", "C", "C", "C", "C", "C", "C", "H", "H", "H", "H", "H", "H", "H", "Ge", "Ge", "Pd", "Pd", "Pd", "Ti", "Ti", "Ti", "Ge", "Ge", "Ge", "Pd", "Pd", "Pd", "Ti", "Ti", "Ti", "Ge", "Ge", "Ge", "Pd", "Pd", "Pd"], "cartesian_positions_angstrom": [[-1.168, 3.65, -16.003], [-3.664, -1.593, -16.036], [-0.51, -0.157, -15.976], [-3.337, 1.879, -15.976], [-4.982, 0.514, -14.276], [-2.835, 4.228, -14.331], [-0.966, 1.933, -14.275], [-5.018, 3.005, -14.234], [-2.534, -0.002, -14.244], [-2.511, 4.36, -11.611], [-5.039, -0.011, -11.61], [-1.265, 2.188, -11.612], [-2.518, -0.0, -11.6], [-5.042, -4.364, -11.611], [-3.779, -2.174, -11.61], [-3.773, 2.174, -11.609], [-2.516, 4.359, -10.502], [-5.038, -0.003, -10.5], [-5.039, -4.363, -10.508], [-3.777, -2.175, -10.507], [-1.257, 2.184, -10.502], [-3.773, 2.178, -10.507], [-2.517, -0.001, -10.497], [-2.516, 2.907, -10.022], [-1.259, 5.086, -10.021], [-5.036, -1.454, -10.021], [-3.78, 0.724, -10.017], [-5.035, 2.909, -10.022], [-1.258, 0.731, -10.017], [-2.515, -1.456, -10.018], [-1.26, 5.088, -8.473], [-2.521, 2.908, -8.473], [-1.259, 0.726, -8.47], [-5.036, 2.906, -8.473], [-5.035, -1.456, -8.471], [-3.779, 0.726, -8.47], [-2.52, -1.453, -8.471], [-5.036, -2.91, -7.961], [-1.26, 3.633, -7.966], [-5.036, 1.453, -7.96], [-3.78, 3.635, -7.96], [-1.261, -0.728, -7.96], [-2.518, 1.452, -7.961], [-3.778, -0.727, -7.96], [-5.036, -2.91, -6.419], [-5.034, 1.454, -6.418], [-1.259, 3.633, -6.422], [-1.258, -0.729, -6.419], [-3.776, 3.632, -6.418], [-2.517, 1.452, -6.418], [-3.776, -0.726, -6.418], [-1.258, 2.179, -5.906], [-2.516, -0.002, -5.904], [-3.777, -2.181, -5.906], [-3.775, 2.179, -5.903], [-2.518, 4.359, -5.906], [-6.294, 2.178, -5.904], [-5.036, -0.0, -5.907], [-1.261, 2.179, -4.365], [-2.519, -0.0, -4.363], [-3.778, 2.18, -4.363], [-6.296, 2.178, -4.364], [-3.777, -2.183, -4.364], [-2.518, 4.359, -4.365], [-5.037, 0.0, -4.365], [-5.037, -1.454, -3.854], [-1.26, 5.086, -3.852], [-3.778, 0.726, -3.853], [-5.038, 2.905, -3.852], [-1.26, 0.725, -3.854], [-2.518, 2.906, -3.852], [-2.517, -1.455, -3.854], [-5.036, -1.454, -2.313], [-1.259, 5.088, -2.313], [-3.777, 0.727, -2.313], [-5.036, 2.907, -2.313], [-1.259, 0.727, -2.313], [-2.518, 2.907, -2.313], [-2.518, -1.454, -2.313], [-3.777, -0.727, -1.799], [-5.036, 1.454, -1.799], [-2.518, 1.454, -1.799], [-3.777, 3.634, -1.799], [-5.036, -2.907, -1.799], [-1.259, 3.634, -1.799], [-1.259, -0.727, -1.799], [-3.777, -0.727, -0.257], [-5.036, 1.454, -0.257], [-2.518, 1.454, -0.257], [-3.777, 3.634, -0.257], [-5.036, -2.907, -0.257], [-1.259, 3.634, -0.257], [-1.259, -0.727, -0.257], [-2.518, 0.0, 0.257], [-3.777, 2.18, 0.257], [-1.259, 2.18, 0.257], [-2.518, 4.361, 0.257], [-3.777, -2.18, 0.257], [-5.036, 0.0, 0.257], [-1.259, 6.541, 0.257], [-2.518, 0.0, 1.799], [-3.777, 2.18, 1.799], [-1.259, 2.18, 1.799], [-2.518, 4.361, 1.799], [-3.777, -2.18, 1.799], [-5.036, 0.0, 1.799], [-1.259, 6.541, 1.799], [-1.259, 0.727, 2.313], [-2.518, 2.907, 2.313], [-5.036, -1.454, 2.313], [-1.259, 5.088, 2.313], [-2.518, -1.454, 2.313], [-3.777, 0.727, 2.313], [-5.036, 2.907, 2.313], [-1.253, 0.73, 3.855], [-2.513, 2.91, 3.855], [-5.031, -1.451, 3.855], [-1.254, 5.088, 3.856], [-2.513, -1.452, 3.854], [-3.771, 0.728, 3.855], [-5.031, 2.91, 3.855], [-1.254, 3.634, 4.368], [-5.031, -2.905, 4.368], [-3.772, 3.636, 4.368], [-2.512, 1.456, 4.367], [-3.772, -0.726, 4.368], [-5.031, 1.456, 4.366], [-1.254, -0.724, 4.367], [-1.259, 3.636, 5.911], [-5.034, -2.903, 5.911], [-3.778, 3.638, 5.91], [-3.775, -0.724, 5.91], [-2.516, 1.456, 5.91], [-5.033, 1.457, 5.91], [-1.257, -0.724, 5.91], [0.001, 0.004, 6.42], [-3.774, 2.184, 6.421], [-5.035, 0.001, 6.42], [-2.516, 0.002, 6.421], [-2.518, 4.362, 6.421], [-3.777, -2.177, 6.425], [-1.258, 2.183, 6.423], [-1.252, 6.545, 7.971], [-3.773, 2.184, 7.971], [-5.032, 0.002, 7.97], [-2.512, 4.362, 7.97], [-2.511, 0.004, 7.97], [-3.772, -2.176, 7.974], [-1.255, 2.183, 7.976], [-1.252, 0.73, 8.457], [-2.514, 2.908, 8.457], [-2.512, -1.45, 8.451], [-5.031, 2.911, 8.461], [-3.772, 0.73, 8.457], [-1.254, 5.091, 8.458], [-5.032, -1.451, 8.457], [-3.767, 0.727, 9.559], [-5.031, 2.916, 9.563], [-1.256, 5.088, 9.56], [-2.512, -1.45, 9.554], [-1.253, 0.73, 9.568], [-2.513, 2.908, 9.567], [-5.031, -1.454, 9.568], [-2.55, -1.496, 12.154], [-5.034, 1.511, 12.136], [-0.983, 0.44, 12.172], [-2.85, 2.734, 12.229], [-4.998, -0.98, 12.173], [-3.352, 0.388, 13.876], [-1.782, 4.889, 13.877], [-3.682, -3.09, 13.936], [-1.183, 2.155, 13.9], [-2.52, -1.466, 15.771], [-5.03, 1.467, 15.777], [-2.864, 2.738, 15.741], [-0.939, 0.449, 15.758], [-4.969, -1.016, 15.758], [-3.311, 0.391, 17.601], [-1.767, 4.858, 17.601], [-3.694, -3.078, 17.601], [-1.236, 2.175, 17.601], [-2.52, -1.465, 19.432], [-5.03, 1.467, 19.428], [-2.864, 2.738, 19.46], [-0.938, 0.45, 19.444], [-4.97, -1.016, 19.445]]}}, {"contact_face": "(10-10)", "contact_strains_percent": [1.7, -0.8], "area_angstrom2": 49.4, "formula": "C180H18Ge14Pd14Ti14", "electron_barrier_eV": 4.76, "hole_barrier_eV": 0.54, "interface_energy_J_per_m2": 0.67, "k_mesh": [4, 4, 1], "largest_force_eV_per_angstrom": 0.17, "relaxation_settled": true, "thickest_mixed_layer_angstrom": 0.0, "contact_atoms": 42, "contact_atoms_over_3.6_angstrom_from_the_semiconductors": 42, "structure_from_the_learned_potential": {"lattice_angstrom": [[7.553, 0.0, 0.0], [-3.777, 6.541, 0.0], [-0.07, -0.235, 38.275]], "species": ["Ti", "Ti", "Ge", "Ge", "Pd", "Pd", "Ti", "Ti", "Pd", "Pd", "Ge", "Ge", "H", "H", "H", "H", "H", "H", "H", "H", "H", "C", "C", "C", "C", "C", "C", "C", "C", "C", "C", "C", "C", "C", "C", "C", "C", "C", "C", "C", "C", "C", "C", "C", "C", "C", "C", "C", "C", "C", "C", "C", "C", "C", "C", "C", "C", "C", "C", "C", "C", "C", "C", "C", "C", "C", "C", "C", "C", "C", "C", "C", "C", "C", "C", "C", "C", "C", "C", "C", "C", "C", "C", "C", "C", "C", "C", "C", "C", "C", "C", "C", "C", "C", "C", "C", "C", "C", "C", "C", "C", "C", "C", "C", "C", "C", "C", "C", "C", "C", "C", "C", "C", "C", "C", "C", "C", "C", "C", "C", "C", "C", "C", "C", "C", "C", "C", "C", "C", "C", "C", "C", "C", "C", "C", "C", "C", "C", "C", "C", "C", "C", "C", "C", "C", "C", "C", "C", "C", "C", "C", "C", "C", "C", "C", "C", "C", "C", "C", "C", "C", "C", "C", "C", "C", "C", "C", "C", "C", "C", "C", "C", "C", "C", "C", "C", "C", "C", "C", "C", "C", "C", "C", "C", "C", "C", "C", "C", "C", "C", "C", "C", "C", "C", "C", "C", "C", "C", "C", "C", "C", "H", "H", "H", "H", "H", "H", "H", "H", "H", "Ge", "Ge", "Pd", "Pd", "Ti", "Ti", "Pd", "Pd", "Ge", "Ge", "Ti", "Ti", "Ti", "Ti", "Ge", "Ge", "Pd", "Pd", "Ti", "Ti", "Ge", "Ge", "Pd", "Pd", "Pd", "Pd", "Ge", "Ge", "Ti", "Ti"], "cartesian_positions_angstrom": [[0.058, 5.756, -16.914], [3.835, 5.764, -16.824], [-1.827, 3.773, -16.533], [1.944, 3.772, -16.529], [1.876, 1.358, -15.977], [5.787, 1.36, -15.974], [0.056, 3.088, -14.848], [3.837, 3.636, -14.814], [-1.43, 5.426, -14.695], [1.536, 5.428, -14.694], [3.83, 0.986, -14.43], [0.056, 0.33, -14.361], [-2.519, 4.37, -11.607], [3.779, 6.545, -11.6], [1.257, 2.175, -11.605], [2.519, 4.37, -11.61], [0.005, 4.371, -11.616], [3.777, 2.177, -11.602], [2.513, -0.006, -11.607], [6.301, 2.171, -11.602], [5.042, -0.005, -11.609], [1.257, 2.181, -10.504], [-3.775, 6.542, -10.499], [-1.258, 6.538, -10.505], [3.778, 2.184, -10.501], [-2.519, 4.361, -10.503], [2.519, 4.36, -10.506], [6.296, 2.18, -10.501], [0.001, 4.364, -10.512], [5.035, -0.003, -10.508], [3.776, 5.088, -10.02], [-0.0, 2.912, -10.02], [2.517, 2.906, -10.02], [5.037, 2.908, -10.016], [3.777, 0.727, -10.024], [-1.259, 5.085, -10.02], [6.293, 0.724, -10.019], [1.262, 0.726, -10.018], [1.261, 5.086, -10.021], [3.778, 5.087, -8.476], [-1.257, 5.084, -8.476], [2.519, 2.905, -8.474], [5.038, 2.907, -8.472], [0.002, 2.906, -8.474], [3.779, 0.724, -8.478], [1.259, 0.725, -8.474], [6.296, 0.725, -8.475], [1.258, 5.088, -8.476], [5.037, 1.451, -7.962], [3.778, 3.634, -7.964], [2.518, 5.813, -7.962], [-2.515, 5.812, -7.962], [1.26, 3.634, -7.964], [-1.257, 3.632, -7.961], [2.519, 1.45, -7.963], [-0.0, 5.812, -7.959], [0.001, 1.452, -7.96], [5.034, 1.456, -6.42], [2.518, 5.813, -6.42], [3.778, 3.634, -6.422], [1.26, 3.632, -6.422], [-2.517, 5.814, -6.42], [-1.259, 3.634, -6.42], [0.002, 5.814, -6.418], [-0.0, 1.455, -6.418], [2.519, 1.455, -6.421], [-2.517, 4.36, -5.906], [3.776, 2.182, -5.906], [-1.259, 2.18, -5.905], [1.261, 6.543, -5.905], [-1.258, 6.543, -5.908], [1.26, 2.18, -5.905], [0.002, 4.358, -5.909], [3.776, 6.542, -5.906], [2.518, 4.359, -5.908], [3.777, 2.177, -4.368], [-2.517, 4.362, -4.366], [5.035, 0.002, -4.365], [-1.262, 2.181, -4.365], [2.516, -0.0, -4.368], [0.001, 4.358, -4.369], [1.261, 2.183, -4.364], [0.001, -0.002, -4.364], [2.514, 4.36, -4.368], [5.032, 2.908, -3.854], [3.774, 5.084, -3.855], [6.296, 0.727, -3.854], [-0.001, 2.905, -3.853], [-1.257, 5.087, -3.854], [1.259, 0.728, -3.855], [2.521, 2.907, -3.854], [1.257, 5.089, -3.853], [3.774, 0.725, -3.853], [5.036, 2.907, -2.313], [3.777, 5.088, -2.313], [6.294, 0.727, -2.313], [0.0, 2.907, -2.313], [-1.259, 5.088, -2.313], [1.259, 0.727, -2.313], [2.518, 2.907, -2.313], [1.259, 5.088, -2.313], [3.777, 0.727, -2.313], [-1.259, 3.634, -1.799], [-2.518, 5.814, -1.799], [0.0, 1.454, -1.799], [1.259, 3.634, -1.799], [0.0, 5.814, -1.799], [2.518, 1.454, -1.799], [3.777, 3.634, -1.799], [2.518, 5.814, -1.799], [5.036, 1.454, -1.799], [-1.259, 3.634, -0.257], [-2.518, 5.814, -0.257], [0.0, 1.454, -0.257], [1.259, 3.634, -0.257], [0.0, 5.814, -0.257], [2.518, 1.454, -0.257], [3.777, 3.634, -0.257], [2.518, 5.814, -0.257], [5.036, 1.454, -0.257], [0.0, 4.361, 0.257], [-1.259, 6.541, 0.257], [1.259, 2.18, 0.257], [2.518, 4.361, 0.257], [1.259, 6.541, 0.257], [3.777, 2.18, 0.257], [5.036, 4.361, 0.257], [0.0, 0.0, 0.257], [-1.259, 2.18, 0.257], [0.0, 4.361, 1.799], [-1.259, 6.541, 1.799], [1.259, 2.18, 1.799], [2.518, 4.361, 1.799], [1.259, 6.541, 1.799], [3.777, 2.18, 1.799], [5.036, 4.361, 1.799], [0.0, 0.0, 1.799], [-1.259, 2.18, 1.799], [1.259, 5.088, 2.313], [3.777, 0.727, 2.313], [2.518, 2.907, 2.313], [3.777, 5.088, 2.313], [6.294, 0.727, 2.313], [5.036, 2.907, 2.313], [-1.259, 5.088, 2.313], [1.259, 0.727, 2.313], [0.0, 2.907, 2.313], [1.26, 5.084, 3.854], [3.776, 0.724, 3.854], [2.516, 2.907, 3.852], [3.775, 5.085, 3.852], [6.294, 0.726, 3.854], [5.037, 2.905, 3.854], [-1.258, 5.085, 3.854], [1.26, 0.726, 3.852], [-0.002, 2.904, 3.852], [2.518, 5.813, 4.365], [0.001, 1.451, 4.367], [5.034, 1.452, 4.364], [-1.258, 3.633, 4.367], [2.518, 1.453, 4.366], [3.777, 3.631, 4.365], [1.257, 3.63, 4.367], [-2.519, 5.813, 4.365], [0.001, 5.811, 4.365], [2.517, 5.813, 5.905], [-0.005, 1.448, 5.909], [1.259, 3.63, 5.909], [3.773, 3.631, 5.906], [-1.26, 3.633, 5.908], [5.037, 1.448, 5.906], [2.516, 1.451, 5.908], [-0.003, 5.809, 5.905], [-2.517, 5.81, 5.906], [1.257, 6.535, 6.42], [-2.52, 4.357, 6.421], [3.778, 2.177, 6.418], [-1.259, 6.538, 6.42], [0.0, 4.357, 6.424], [3.777, 6.536, 6.422], [2.517, 4.36, 6.422], [1.256, 2.175, 6.424], [-1.261, 2.18, 6.423], [-1.262, 6.537, 7.964], [1.26, 6.536, 7.965], [5.035, 4.359, 7.967], [3.775, 2.178, 7.964], [3.778, 6.539, 7.967], [2.517, 4.356, 7.968], [1.259, 2.173, 7.971], [6.295, 2.175, 7.972], [-0.002, 4.359, 7.972], [3.776, 0.724, 8.44], [1.26, 0.721, 8.458], [5.034, 2.904, 8.449], [-1.262, 5.086, 8.455], [2.517, 2.902, 8.452], [1.258, 5.085, 8.456], [6.293, 0.721, 8.453], [0.001, 2.905, 8.45], [3.777, 5.084, 8.448], [1.261, 0.711, 9.558], [3.78, 0.72, 9.541], [5.034, 2.906, 9.552], [6.291, 0.714, 9.553], [2.524, 2.903, 9.555], [-1.266, 5.092, 9.56], [1.26, 5.094, 9.561], [-0.002, 2.91, 9.557], [3.779, 5.089, 9.55], [-0.015, 0.138, 12.179], [3.758, 0.738, 12.216], [-1.519, 5.185, 12.468], [1.486, 5.185, 12.468], [3.766, 3.386, 12.607], [-0.014, 2.876, 12.636], [5.702, 1.124, 13.768], [1.819, 1.124, 13.77], [1.874, 3.54, 14.32], [-1.898, 3.541, 14.323], [3.765, 5.53, 14.604], [-0.014, 5.532, 14.689], [3.765, 2.168, 15.66], [-0.011, 2.225, 15.711], [1.863, 0.32, 16.13], [5.67, 0.321, 16.129], [-1.914, 4.449, 16.588], [1.877, 4.45, 16.586], [-0.011, 6.326, 18.029], [3.765, 6.282, 18.029], [-0.016, 3.604, 18.029], [3.759, 3.548, 18.034], [1.866, 1.894, 18.032], [5.654, 1.894, 18.033], [-1.913, 4.449, 19.478], [1.876, 4.449, 19.48], [1.864, 0.321, 19.936], [5.671, 0.322, 19.938], [-0.009, 2.228, 20.339], [3.766, 2.166, 20.401]]}, "structure_relaxed_in_r2scan": {"lattice_angstrom": [[7.553, 0.0, 0.0], [-3.777, 6.541, 0.0], [-0.081, -0.261, 38.439]], "species": ["Ti", "Ti", "Ge", "Ge", "Pd", "Pd", "Ti", "Ti", "Pd", "Pd", "Ge", "Ge", "H", "H", "H", "H", "H", "H", "H", "H", "H", "C", "C", "C", "C", "C", "C", "C", "C", "C", "C", "C", "C", "C", "C", "C", "C", "C", "C", "C", "C", "C", "C", "C", "C", "C", "C", "C", "C", "C", "C", "C", "C", "C", "C", "C", "C", "C", "C", "C", "C", "C", "C", "C", "C", "C", "C", "C", "C", "C", "C", "C", "C", "C", "C", "C", "C", "C", "C", "C", "C", "C", "C", "C", "C", "C", "C", "C", "C", "C", "C", "C", "C", "C", "C", "C", "C", "C", "C", "C", "C", "C", "C", "C", "C", "C", "C", "C", "C", "C", "C", "C", "C", "C", "C", "C", "C", "C", "C", "C", "C", "C", "C", "C", "C", "C", "C", "C", "C", "C", "C", "C", "C", "C", "C", "C", "C", "C", "C", "C", "C", "C", "C", "C", "C", "C", "C", "C", "C", "C", "C", "C", "C", "C", "C", "C", "C", "C", "C", "C", "C", "C", "C", "C", "C", "C", "C", "C", "C", "C", "C", "C", "C", "C", "C", "C", "C", "C", "C", "C", "C", "C", "C", "C", "C", "C", "C", "C", "C", "C", "C", "C", "C", "C", "C", "C", "C", "C", "C", "C", "C", "H", "H", "H", "H", "H", "H", "H", "H", "H", "Ge", "Ge", "Pd", "Pd", "Ti", "Ti", "Pd", "Pd", "Ge", "Ge", "Ti", "Ti", "Ti", "Ti", "Ge", "Ge", "Pd", "Pd", "Ti", "Ti", "Ge", "Ge", "Pd", "Pd", "Pd", "Pd", "Ge", "Ge", "Ti", "Ti"], "cartesian_positions_angstrom": [[0.069, 5.803, -16.981], [3.851, 5.782, -16.924], [-1.813, 3.784, -16.594], [1.943, 3.795, -16.592], [1.88, 1.38, -16.035], [5.799, 1.364, -16.047], [0.058, 3.067, -14.894], [3.827, 3.664, -14.87], [-1.418, 5.436, -14.768], [1.527, 5.426, -14.75], [3.845, 1.004, -14.513], [0.055, 0.315, -14.454], [-2.516, 4.362, -11.625], [3.778, 6.541, -11.61], [1.26, 2.174, -11.619], [2.517, 4.363, -11.624], [0.001, 4.366, -11.618], [3.778, 2.18, -11.623], [2.517, -0.004, -11.62], [6.294, 2.174, -11.621], [5.036, -0.003, -11.615], [1.26, 2.179, -10.514], [-3.776, 6.54, -10.509], [-1.257, 6.54, -10.517], [3.777, 2.181, -10.518], [-2.519, 4.359, -10.518], [2.52, 4.359, -10.518], [6.295, 2.178, -10.517], [0.001, 4.36, -10.514], [5.034, -0.001, -10.513], [3.776, 5.085, -10.026], [0.001, 2.906, -10.03], [2.519, 2.906, -10.029], [5.036, 2.906, -10.032], [3.776, 0.729, -10.027], [-1.26, 5.086, -10.031], [6.294, 0.725, -10.026], [1.261, 0.725, -10.027], [1.262, 5.086, -10.028], [3.779, 5.089, -8.476], [-1.26, 5.09, -8.48], [2.516, 2.906, -8.478], [5.035, 2.907, -8.481], [0.001, 2.906, -8.479], [3.777, 0.727, -8.478], [1.258, 0.728, -8.48], [6.293, 0.726, -8.478], [1.259, 5.089, -8.478], [5.036, 1.454, -7.966], [3.776, 3.634, -7.969], [2.518, 5.814, -7.966], [-2.517, 5.818, -7.963], [1.258, 3.636, -7.967], [-1.259, 3.635, -7.97], [2.517, 1.452, -7.967], [-0.001, 5.815, -7.967], [-0.001, 1.453, -7.966], [5.036, 1.452, -6.423], [2.517, 5.813, -6.423], [3.777, 3.632, -6.426], [1.259, 3.636, -6.424], [-2.517, 5.812, -6.42], [-1.259, 3.633, -6.426], [0.0, 5.814, -6.425], [0.001, 1.453, -6.423], [2.519, 1.453, -6.424], [-2.518, 4.358, -5.911], [3.777, 2.18, -5.908], [-1.258, 2.18, -5.912], [1.259, 6.54, -5.911], [-1.258, 6.54, -5.911], [1.26, 2.182, -5.912], [-0.001, 4.361, -5.91], [3.776, 6.54, -5.913], [2.519, 4.36, -5.91], [3.778, 2.181, -4.366], [-2.516, 4.362, -4.37], [5.037, -0.001, -4.369], [-1.258, 2.179, -4.369], [2.518, -0.001, -4.368], [0.001, 4.361, -4.368], [1.259, 2.18, -4.369], [0.001, -0.001, -4.371], [2.519, 4.362, -4.368], [5.038, 2.909, -3.855], [3.778, 5.088, -3.855], [6.296, 0.726, -3.855], [0.0, 2.907, -3.854], [-1.258, 5.087, -3.854], [1.259, 0.726, -3.855], [2.518, 2.908, -3.855], [1.26, 5.087, -3.854], [3.778, 0.726, -3.855], [5.036, 2.907, -2.313], [3.777, 5.088, -2.313], [6.294, 0.727, -2.313], [0.0, 2.907, -2.313], [-1.259, 5.088, -2.313], [1.259, 0.727, -2.313], [2.518, 2.907, -2.313], [1.259, 5.088, -2.313], [3.777, 0.727, -2.313], [-1.259, 3.634, -1.799], [-2.518, 5.814, -1.799], [0.0, 1.454, -1.799], [1.259, 3.634, -1.799], [0.0, 5.814, -1.799], [2.518, 1.454, -1.799], [3.777, 3.634, -1.799], [2.518, 5.814, -1.799], [5.036, 1.454, -1.799], [-1.259, 3.634, -0.257], [-2.518, 5.814, -0.257], [0.0, 1.454, -0.257], [1.259, 3.634, -0.257], [0.0, 5.814, -0.257], [2.518, 1.454, -0.257], [3.777, 3.634, -0.257], [2.518, 5.814, -0.257], [5.036, 1.454, -0.257], [0.0, 4.361, 0.257], [-1.259, 6.541, 0.257], [1.259, 2.18, 0.257], [2.518, 4.361, 0.257], [1.259, 6.541, 0.257], [3.777, 2.18, 0.257], [5.036, 4.361, 0.257], [0.0, 0.0, 0.257], [-1.259, 2.18, 0.257], [0.0, 4.361, 1.799], [-1.259, 6.541, 1.799], [1.259, 2.18, 1.799], [2.518, 4.361, 1.799], [1.259, 6.541, 1.799], [3.777, 2.18, 1.799], [5.036, 4.361, 1.799], [0.0, 0.0, 1.799], [-1.259, 2.18, 1.799], [1.259, 5.088, 2.313], [3.777, 0.727, 2.313], [2.518, 2.907, 2.313], [3.777, 5.088, 2.313], [6.294, 0.727, 2.313], [5.036, 2.907, 2.313], [-1.259, 5.088, 2.313], [1.259, 0.727, 2.313], [0.0, 2.907, 2.313], [1.259, 5.089, 3.855], [3.776, 0.727, 3.855], [2.518, 2.907, 3.854], [3.777, 5.087, 3.854], [6.294, 0.728, 3.855], [5.036, 2.907, 3.855], [-1.26, 5.089, 3.854], [1.259, 0.727, 3.854], [-0.0, 2.907, 3.855], [2.518, 5.815, 4.367], [0.001, 1.454, 4.369], [5.035, 1.454, 4.368], [-1.259, 3.636, 4.367], [2.517, 1.455, 4.369], [3.776, 3.634, 4.369], [1.259, 3.634, 4.367], [-2.519, 5.815, 4.369], [-0.001, 5.814, 4.368], [2.517, 5.817, 5.91], [0.001, 1.454, 5.912], [1.262, 3.636, 5.91], [3.776, 3.632, 5.912], [-1.258, 3.636, 5.91], [5.038, 1.454, 5.911], [2.518, 1.457, 5.912], [-0.0, 5.814, 5.911], [-2.515, 5.815, 5.912], [1.258, 6.542, 6.422], [-2.519, 4.36, 6.421], [3.779, 2.18, 6.424], [-1.258, 6.544, 6.423], [0.002, 4.36, 6.422], [3.778, 6.541, 6.421], [2.519, 4.364, 6.423], [1.258, 2.183, 6.423], [-1.258, 2.183, 6.422], [-1.258, 6.542, 7.972], [1.259, 6.543, 7.97], [5.036, 4.362, 7.972], [3.775, 2.179, 7.974], [3.776, 6.542, 7.97], [2.52, 4.361, 7.972], [1.26, 2.181, 7.974], [6.296, 2.179, 7.973], [0.001, 4.361, 7.973], [3.777, 0.726, 8.459], [1.259, 0.727, 8.458], [5.035, 2.907, 8.454], [-1.259, 5.088, 8.459], [2.518, 2.909, 8.461], [1.26, 5.089, 8.456], [6.293, 0.726, 8.462], [0.0, 2.908, 8.459], [3.778, 5.089, 8.458], [1.26, 0.723, 9.56], [3.777, 0.725, 9.562], [5.036, 2.905, 9.561], [6.293, 0.723, 9.564], [2.518, 2.907, 9.568], [-1.259, 5.091, 9.565], [1.261, 5.091, 9.561], [0.001, 2.908, 9.568], [3.778, 5.093, 9.561], [-0.026, 0.092, 12.275], [3.763, 0.741, 12.333], [-1.51, 5.182, 12.572], [1.459, 5.172, 12.557], [3.746, 3.385, 12.676], [-0.021, 2.825, 12.693], [5.711, 1.112, 13.853], [1.801, 1.127, 13.84], [1.863, 3.54, 14.397], [-1.893, 3.53, 14.398], [3.77, 5.522, 14.722], [-0.012, 5.546, 14.786], [3.762, 2.21, 15.764], [-0.016, 2.251, 15.806], [1.857, 0.348, 16.206], [5.654, 0.346, 16.218], [-1.889, 4.476, 16.66], [1.884, 4.474, 16.657], [-0.032, 6.34, 18.119], [3.748, 6.313, 18.121], [0.0, 3.608, 18.118], [3.774, 3.591, 18.124], [1.909, 1.911, 18.121], [5.67, 1.92, 18.121], [-1.885, 4.473, 19.582], [1.882, 4.469, 19.586], [1.857, 0.345, 20.034], [5.653, 0.343, 20.023], [-0.016, 2.248, 20.431], [3.762, 2.203, 20.483]]}}], "notes_on_the_results": {"notes": ["at hole barriers under 0.59 eV the Fermi level is inside r²SCAN's own valence band, whose holes may hold the barrier up", "the search could add or remove atoms at the chemical potentials given, as if from a reservoir, and the interface energy includes what that gained; had the two crystals been their only source, with pure elements left over, the same cells would give 0.93 J/m², or less if those elements reacted in turn"]}, "run_times": ["structure search with the learned potential PET-MAD, 2 runs (186 to 240 atoms): 1,737 to 2,383 s each on 16 vCPUs (AMD EPYC).", "r²SCAN relaxation in our DFT code, 2 runs (186 to 240 atoms): 234 to 437 s each on 16 vCPUs (AMD EPYC).", "r²SCAN single point in our DFT code, 2 runs (186 to 240 atoms): 529 to 1,372 s each on 16 vCPUs (AMD EPYC, Intel Xeon)."]}